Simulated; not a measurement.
{"formula": "Ta3Mn4Ga", "space_group": "P4/mmm", "property": "magnetic ground state among collinear orders", "method": {"name": "r²SCAN", "program": "dft", "known_error": "On metals of V to Ni other than oxides and halides in our tests, it told rightly whether a magnet has a net moment or is an antiferromagnet in 82 of 96, made strong magnets' net moments 14% too large on average, and gave moments to 13 of 22 that have no magnetic order. Its competing phases and elements may have used any of our builds. Put on one zero, their energies agreed within 0.13 meV per atom in nine of ten, but about one magnetic run in fifty ended in another state."}, "notes": ["The moments are spins alone, and a site's is that within a sphere whose radius is about 0.4 of its atom's shortest bond.", "A label such as Ta2 counts that element's sites, in the structure's order.", "The values with spin–orbit coupling rest on a further run, with no atom moved and the spins started along c. All the others leave it out.", "Moments that are too large can reverse the polarisation's sign, as they do in iron.", "In our tests r²SCAN made most magnetic metals' net moments too large, a few by over half. A weak moment can be several times too large, and even a large one may not be real.", "r²SCAN's large moments on Mn made several metals' volumes over 5% too large in our tests."], "caution": "Some of these results are doubtful; see the notes after them.", "values": {"magnetic_order": "ferromagnetic", "kind_of_order_is_decided_in_this_method": false, "net_moment_μB_per_formula_unit": 5.77, "magnetisation_T": 0.58, "site_moments_μB": {"Ta2": -0.27, "Mn2": 3.34, "Ga": -0.11}, "spin_polarisation_at_fermi_level_percent": -19, "with_spin_orbit": {"sizes_of_spin_moments_μB": {"Ta": {"from": 0.0, "to": 0.27}, "Mn": {"from": 0.02, "to": 3.33}}, "net_spin_moment_μB_per_formula_unit": 5.73}, "without_it_on_the_same_k_points": {"sizes_of_spin_moments_μB": {"Ta": {"from": 0.0, "to": 0.27}, "Mn": {"from": 0.02, "to": 3.33}}, "net_spin_moment_μB_per_formula_unit": 5.73}, "list_of_orders": [{"order": "parallel spins", "energy_meV_per_magnetic_atom": 0}, {"order": "spins opposed in none of the Mn2–Mn2 pairs at 3.02 Å, none at 3.06 Å and all at 9.40 Å", "energy_meV_per_magnetic_atom": 0.1}, {"order": "spins opposed in all of the Mn2–Mn2 pairs at 3.02 Å, none at 3.06 Å and all at 9.40 Å", "energy_meV_per_magnetic_atom": 102}, {"order": "spins opposed in all of the Mn2–Mn2 pairs at 3.02 Å, none at 3.06 Å and none at 9.40 Å", "energy_meV_per_magnetic_atom": 106}]}, "structure": {"cell": {"a": 3.061, "c": 12.425}, "sites": [["Ta", "1a", 0, 0, 0], ["Ta", "2g", 0, 0, 0.2437], ["Mn", "2h", 0.5, 0.5, 0.1231], ["Mn", "2h", 0.5, 0.5, 0.3784], ["Ga", "1b", 0, 0, 0.5]], "relaxed_in": "r²SCAN", "starting_structure": "a calculated one from the Alexandria database"}, "ground_state": {"method": "r²SCAN", "program": "dft", "energy_above_hull_meV_per_atom": 64}, "notes_on_the_results": {"notes": ["By their coarse meshes of k-points, the list's energies can be several meV off.", "The polarisation is averaged over about 0.1 eV, and is negative since it favours the minority spin.", "The magnetic order is undecided, since the lowest states are too close to rank with confidence. One of them has opposed spins and no net moment, and the values are for another. The opposed moments on Ta are too small to count in the order's name, and over 0.5 μB they would make it ferrimagnetic.", "This is the lowest state found from 29 collinear starts. The list's distances and energies, per magnetic atom, are from rougher runs with fewer k-points, on the structure relaxed from parallel spins. With the two compared states relaxed and with the full k-points, the best other state lies 2.3 meV per magnetic atom higher. The list leaves out further states, from +159 up. The atoms that count as magnetic here are half of the Mn."]}}